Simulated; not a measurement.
{"formula": "Ba5Er2Al2ZrO13", "space_group": "P6_3/mmc", "property": "infrared spectrum", "method": {"name": "r²SCAN, from the harmonic vibrations at Γ and the Born charges", "program": "our DFT code", "known_error": "In our tests of r²SCAN on 200 measured infrared and Raman lines of 41 crystals, half of the frequencies were within 1.6% and nine in ten within 7%, soft ones worst, but no intensity was compared with a measurement; none of those tests used our PAW files with 4f in the core."}, "notes": ["By symmetry, the optical modes are 8A1g + 10E1g + 12E2g, seen in Raman spectra alone; 10A2u + 12E1u, seen in infrared spectra alone; and 2A1u + 2A2g + 10B1g + 2B1u + 2B2g + 9B2u + 11E2u, seen in neither.", "Only a few kinds of bond are examined in naming a mode's motion, so it may also stretch others.", "The lines are at their harmonic, transverse frequencies, and a negative one is imaginary. Stability away from Γ wasn't calculated. Intensities are areas, averaged over directions and for a mole of the formula as it's written. A relative one has the largest as 100, and is null where symmetry forbids the line. Brackets give the direction of the field that is absorbed. Only the main shares of the kinetic energy are given.", "The remaining notes are on the crystal's structure and ground state.", "Er is calculated as trivalent, with its 4f electrons held in the core, so their moment and levels are left out. Its PAW file is pslibrary's, regenerated with an added f projector that was set by agreement with VASP.", "The gap in r²SCAN is usually too narrow, but the 4f levels that are left out, above all Pr's and Tb's, can really lie inside a wide gap, and make the real one narrower still."], "caution": "Some of these results are doubtful; see the notes after them.", "structure": {"cell": {"a": 5.951, "c": 24.916}, "sites": [["Ba", "2c", "1/3", "2/3", 0.25], ["Ba", "4e", 0, 0, 0.1374], ["Ba", "4f", "1/3", "2/3", 0.5417], ["Er", "4f", "1/3", "2/3", 0.1037], ["Al", "4f", "1/3", "2/3", 0.6808], ["Zr", "2a", 0, 0, 0], ["O", "2d", "1/3", "2/3", 0.75], ["O", "12k", 0.1627, 0.3254, 0.0503], ["O", "12k", 0.4949, 0.9898, 0.658]], "relaxed_in": "r²SCAN", "starting_structure": "a measured one from the Crystallography Open Database"}, "values": {"infrared_active_lines": 22, "strongest_line_cm-1": null, "as_calculated_for_the_unstable_structure": {"strongest_line_cm-1": 189, "its_intensity_km_per_mol": 2916, "total_intensity_km_per_mol": 18271, "highest_polar_longitudinal_frequency_cm-1": 1017, "lines": [{"frequency_cm-1": -110, "symmetry": "E2g", "relative_intensity": null, "raman_active": true, "kinetic_energy": "O 93%", "motion": "bends Al₂O₇ groups"}, {"frequency_cm-1": -102, "symmetry": "E1u (⊥ c)", "relative_intensity": 0, "raman_active": false, "kinetic_energy": "O 89%", "motion": "bends Al₂O₇ groups"}, {"frequency_cm-1": -90, "symmetry": "A2g", "relative_intensity": null, "raman_active": false, "kinetic_energy": "O 100%"}, {"frequency_cm-1": -89, "symmetry": "B2g", "relative_intensity": null, "raman_active": false, "kinetic_energy": "O 100%"}, {"frequency_cm-1": -64, "symmetry": "B1u", "relative_intensity": null, "raman_active": false, "kinetic_energy": "O 100%", "motion": "turns Al₂O₇ groups"}, {"frequency_cm-1": -62, "symmetry": "A1u", "relative_intensity": null, "raman_active": false, "kinetic_energy": "O 100%", "motion": "bends Al₂O₇ groups"}, {"frequency_cm-1": 0, "symmetry": "E1g", "relative_intensity": null, "raman_active": true, "kinetic_energy": "O 85%", "motion": "turns Al₂O₇ groups"}, {"frequency_cm-1": 21, "symmetry": "E2u", "relative_intensity": null, "raman_active": false, "kinetic_energy": "Ba 31%, Er 29%, O 29%"}, {"frequency_cm-1": 51, "symmetry": "E2g", "relative_intensity": null, "raman_active": true, "kinetic_energy": "Ba 74%"}, {"frequency_cm-1": 53, "symmetry": "E2u", "relative_intensity": null, "raman_active": false, "kinetic_energy": "Ba 48%, O 44%"}, {"frequency_cm-1": 62, "symmetry": "E1g", "relative_intensity": null, "raman_active": true, "kinetic_energy": "Ba 76%, Er 16%"}, {"frequency_cm-1": 66, "symmetry": "B2u", "relative_intensity": null, "raman_active": false, "kinetic_energy": "Ba 67%, Er 15%"}, {"frequency_cm-1": 66, "symmetry": "A2g", "relative_intensity": null, "raman_active": false, "kinetic_energy": "O 100%"}, {"frequency_cm-1": 67, "symmetry": "B2g", "relative_intensity": null, "raman_active": false, "kinetic_energy": "O 100%"}, {"frequency_cm-1": 68, "symmetry": "E1u (⊥ c)", "relative_intensity": 1, "raman_active": false, "kinetic_energy": "Ba 88%"}, {"frequency_cm-1": 69, "symmetry": "E2g", "relative_intensity": null, "raman_active": true, "kinetic_energy": "Ba 82%"}, {"frequency_cm-1": 74, "symmetry": "E1u (⊥ c)", "relative_intensity": 10, "raman_active": false, "kinetic_energy": "Ba 87%"}, {"frequency_cm-1": 77, "symmetry": "E2u", "relative_intensity": null, "raman_active": false, "kinetic_energy": "Ba 89%"}, {"frequency_cm-1": 81, "symmetry": "B1g", "relative_intensity": null, "raman_active": false, "kinetic_energy": "Ba 71%, Er 24%"}, {"frequency_cm-1": 81, "symmetry": "A2u (∥ c)", "relative_intensity": 18, "raman_active": false, "kinetic_energy": "Ba 82%"}, {"frequency_cm-1": 89, "symmetry": "A1g", "relative_intensity": null, "raman_active": true, "kinetic_energy": "Ba 91%"}, {"frequency_cm-1": 91, "symmetry": "E1g", "relative_intensity": null, "raman_active": true, "kinetic_energy": "Ba 90%"}, {"frequency_cm-1": 91, "symmetry": "E2g", "relative_intensity": null, "raman_active": true, "kinetic_energy": "Ba 92%"}, {"frequency_cm-1": 92, "symmetry": "B2u", "relative_intensity": null, "raman_active": false, "kinetic_energy": "Ba 92%"}, {"frequency_cm-1": 93, "symmetry": "E1u (⊥ c)", "relative_intensity": 61, "raman_active": false, "kinetic_energy": "Ba 54%, O 29%"}, {"frequency_cm-1": 94, "symmetry": "A2u (∥ c)", "relative_intensity": 6, "raman_active": false, "kinetic_energy": "Ba 96%"}, {"frequency_cm-1": 96, "symmetry": "B1g", "relative_intensity": null, "raman_active": false, "kinetic_energy": "Ba 88%"}, {"frequency_cm-1": 104, "symmetry": "E2g", "relative_intensity": null, "raman_active": true, "kinetic_energy": "O 42%, Ba 30%, Er 18%"}, {"frequency_cm-1": 113, "symmetry": "B1g", "relative_intensity": null, "raman_active": false, "kinetic_energy": "Ba 94%"}, {"frequency_cm-1": 113, "symmetry": "E1g", "relative_intensity": null, "raman_active": true, "kinetic_energy": "O 53%, Ba 24%, Er 21%"}, {"frequency_cm-1": 115, "symmetry": "E2u", "relative_intensity": null, "raman_active": false, "kinetic_energy": "O 47%, Ba 25%, Zr 15%"}, {"frequency_cm-1": 115, "symmetry": "A1g", "relative_intensity": null, "raman_active": true, "kinetic_energy": "Ba 97%"}, {"frequency_cm-1": 120, "symmetry": "A2u (∥ c)", "relative_intensity": 9, "raman_active": false, "kinetic_energy": "Ba 54%, Er 33%"}, {"frequency_cm-1": 128, "symmetry": "B1u", "relative_intensity": null, "raman_active": false, "kinetic_energy": "O 100%"}, {"frequency_cm-1": 128, "symmetry": "A1u", "relative_intensity": null, "raman_active": false, "kinetic_energy": "O 100%"}, {"frequency_cm-1": 129, "symmetry": "E2g", "relative_intensity": null, "raman_active": true, "kinetic_energy": "O 87%"}, {"frequency_cm-1": 135, "symmetry": "B2u", "relative_intensity": null, "raman_active": false, "kinetic_energy": "Er 64%, Ba 29%"}, {"frequency_cm-1": 145, "symmetry": "E1u (⊥ c)", "relative_intensity": 0, "raman_active": false, "kinetic_energy": "O 72%"}, {"frequency_cm-1": 152, "symmetry": "B1g", "relative_intensity": null, "raman_active": false, "kinetic_energy": "Er 47%, Ba 40%"}, {"frequency_cm-1": 153, "symmetry": "A1g", "relative_intensity": null, "raman_active": true, "kinetic_energy": "Er 82%"}, {"frequency_cm-1": 182, "symmetry": "E1g", "relative_intensity": null, "raman_active": true, "kinetic_energy": "Er 53%, O 41%"}, {"frequency_cm-1": 187, "symmetry": "E2u", "relative_intensity": null, "raman_active": false, "kinetic_energy": "Er 50%, O 45%"}, {"frequency_cm-1": 188, "symmetry": "E2g", "relative_intensity": null, "raman_active": true, "kinetic_energy": "Er 53%, O 37%"}, {"frequency_cm-1": 189, "symmetry": "E1u (⊥ c)", "relative_intensity": 100, "raman_active": false, "kinetic_energy": "Er 52%, O 42%"}, {"frequency_cm-1": 205, "symmetry": "A2u (∥ c)", "relative_intensity": 27, "raman_active": false, "kinetic_energy": "O 41%, Er 21%, Al 19%", "motion": "shifts Al₂O₇ groups"}, {"frequency_cm-1": 234, "symmetry": "E2u", "relative_intensity": null, "raman_active": false, "kinetic_energy": "O 97%"}, {"frequency_cm-1": 238, "symmetry": "E1u (⊥ c)", "relative_intensity": 2, "raman_active": false, "kinetic_energy": "O 96%"}, {"frequency_cm-1": 251, "symmetry": "A2u (∥ c)", "relative_intensity": 9, "raman_active": false, "kinetic_energy": "Zr 50%, Er 21%, O 17%"}, {"frequency_cm-1": 253, "symmetry": "B2u", "relative_intensity": null, "raman_active": false, "kinetic_energy": "Zr 64%"}, {"frequency_cm-1": 257, "symmetry": "B1g", "relative_intensity": null, "raman_active": false, "kinetic_energy": "Al 43%, O 35%, Er 18%", "motion": "shifts Al₂O₇ groups"}, {"frequency_cm-1": 261, "symmetry": "E2u", "relative_intensity": null, "raman_active": false, "kinetic_energy": "Zr 59%, O 36%"}, {"frequency_cm-1": 265, "symmetry": "E1u (⊥ c)", "relative_intensity": 41, "raman_active": false, "kinetic_energy": "Zr 62%, O 33%"}, {"frequency_cm-1": 270, "symmetry": "E1g", "relative_intensity": null, "raman_active": true, "kinetic_energy": "O 95%", "motion": "bends Al₂O₇ groups"}, {"frequency_cm-1": 282, "symmetry": "E2g", "relative_intensity": null, "raman_active": true, "kinetic_energy": "O 98%", "motion": "bends Al₂O₇ groups"}, {"frequency_cm-1": 298, "symmetry": "E2u", "relative_intensity": null, "raman_active": false, "kinetic_energy": "O 83%"}, {"frequency_cm-1": 305, "symmetry": "E1u (⊥ c)", "relative_intensity": 2, "raman_active": false, "kinetic_energy": "O 91%", "motion": "bends Al₂O₇ groups"}, {"frequency_cm-1": 337, "symmetry": "E1g", "relative_intensity": null, "raman_active": true, "kinetic_energy": "O 98%"}, {"frequency_cm-1": 338, "symmetry": "E2g", "relative_intensity": null, "raman_active": true, "kinetic_energy": "O 98%"}, {"frequency_cm-1": 350, "symmetry": "A2u (∥ c)", "relative_intensity": 50, "raman_active": false, "kinetic_energy": "O 55%, Al 32%"}, {"frequency_cm-1": 360, "symmetry": "A1g", "relative_intensity": null, "raman_active": true, "kinetic_energy": "O 87%", "motion": "bends Al₂O₇ groups"}, {"frequency_cm-1": 364, "symmetry": "B2u", "relative_intensity": null, "raman_active": false, "kinetic_energy": "O 81%", "motion": "bends Al₂O₇ groups"}, {"frequency_cm-1": 401, "symmetry": "B1g", "relative_intensity": null, "raman_active": false, "kinetic_energy": "O 94%"}, {"frequency_cm-1": 408, "symmetry": "A1g", "relative_intensity": null, "raman_active": true, "kinetic_energy": "O 93%"}, {"frequency_cm-1": 417, "symmetry": "E2u", "relative_intensity": null, "raman_active": false, "kinetic_energy": "Al 50%, O 49%", "motion": "bends Al₂O₇ groups"}, {"frequency_cm-1": 417, "symmetry": "E1g", "relative_intensity": null, "raman_active": true, "kinetic_energy": "Al 50%, O 49%", "motion": "bends Al₂O₇ groups"}, {"frequency_cm-1": 420, "symmetry": "B2u", "relative_intensity": null, "raman_active": false, "kinetic_energy": "O 89%"}, {"frequency_cm-1": 425, "symmetry": "A2u (∥ c)", "relative_intensity": 0, "raman_active": false, "kinetic_energy": "O 80%"}, {"frequency_cm-1": 439, "symmetry": "B1g", "relative_intensity": null, "raman_active": false, "kinetic_energy": "O 82%, Al 16%", "motion": "bends Al₂O₇ groups"}, {"frequency_cm-1": 439, "symmetry": "E1u (⊥ c)", "relative_intensity": 6, "raman_active": false, "kinetic_energy": "O 56%, Al 43%", "motion": "bends Al₂O₇ groups"}, {"frequency_cm-1": 439, "symmetry": "E2g", "relative_intensity": null, "raman_active": true, "kinetic_energy": "O 55%, Al 43%", "motion": "bends Al₂O₇ groups"}, {"frequency_cm-1": 514, "symmetry": "E2u", "relative_intensity": null, "raman_active": false, "kinetic_energy": "O 97%", "motion": "stretches Zr–O and Er–O"}, {"frequency_cm-1": 514, "symmetry": "E1u (⊥ c)", "relative_intensity": 100, "raman_active": false, "kinetic_energy": "O 96%", "motion": "stretches Zr–O and Er–O"}, {"frequency_cm-1": 542, "symmetry": "E1g", "relative_intensity": null, "raman_active": true, "kinetic_energy": "O 99%", "motion": "stretches Er–O and Zr–O"}, {"frequency_cm-1": 542, "symmetry": "E2g", "relative_intensity": null, "raman_active": true, "kinetic_energy": "O 99%", "motion": "stretches Er–O and Zr–O"}, {"frequency_cm-1": 562, "symmetry": "B2u", "relative_intensity": null, "raman_active": false, "kinetic_energy": "Al 68%, O 31%", "motion": "stretches Al–O symmetrically"}, {"frequency_cm-1": 563, "symmetry": "A1g", "relative_intensity": null, "raman_active": true, "kinetic_energy": "Al 69%, O 31%", "motion": "stretches Al–O symmetrically"}, {"frequency_cm-1": 625, "symmetry": "A2u (∥ c)", "relative_intensity": 57, "raman_active": false, "kinetic_energy": "O 93%", "motion": "stretches Zr–O and Er–O"}, {"frequency_cm-1": 690, "symmetry": "B2u", "relative_intensity": null, "raman_active": false, "kinetic_energy": "O 88%", "motion": "stretches Zr–O and Er–O"}, {"frequency_cm-1": 740, "symmetry": "B1g", "relative_intensity": null, "raman_active": false, "kinetic_energy": "O 98%", "motion": "stretches Er–O and Zr–O"}, {"frequency_cm-1": 744, "symmetry": "A1g", "relative_intensity": null, "raman_active": true, "kinetic_energy": "O 97%", "motion": "stretches Er–O and Zr–O"}, {"frequency_cm-1": 745, "symmetry": "E1g", "relative_intensity": null, "raman_active": true, "kinetic_energy": "O 65%, Al 35%", "motion": "stretches Al–O antisymmetrically"}, {"frequency_cm-1": 745, "symmetry": "E2u", "relative_intensity": null, "raman_active": false, "kinetic_energy": "O 65%, Al 35%", "motion": "stretches Al–O antisymmetrically"}, {"frequency_cm-1": 745, "symmetry": "E2g", "relative_intensity": null, "raman_active": true, "kinetic_energy": "O 65%, Al 35%", "motion": "stretches Al–O antisymmetrically"}, {"frequency_cm-1": 745, "symmetry": "E1u (⊥ c)", "relative_intensity": 97, "raman_active": false, "kinetic_energy": "O 65%, Al 35%", "motion": "stretches Al–O antisymmetrically"}, {"frequency_cm-1": 781, "symmetry": "A2u (∥ c)", "relative_intensity": 4, "raman_active": false, "kinetic_energy": "O 94%", "motion": "stretches Al–O symmetrically"}, {"frequency_cm-1": 788, "symmetry": "B1g", "relative_intensity": null, "raman_active": false, "kinetic_energy": "O 96%", "motion": "stretches Al–O symmetrically"}, {"frequency_cm-1": 811, "symmetry": "B2u", "relative_intensity": null, "raman_active": false, "kinetic_energy": "O 82%, Al 18%", "motion": "stretches Al–O symmetrically"}, {"frequency_cm-1": 812, "symmetry": "A1g", "relative_intensity": null, "raman_active": true, "kinetic_energy": "O 83%, Al 17%", "motion": "stretches Al–O symmetrically"}, {"frequency_cm-1": 998, "symmetry": "A2u (∥ c)", "relative_intensity": 27, "raman_active": false, "kinetic_energy": "O 80%, Al 20%", "motion": "stretches Al–O antisymmetrically"}, {"frequency_cm-1": 1017, "symmetry": "B1g", "relative_intensity": null, "raman_active": false, "kinetic_energy": "O 78%, Al 22%", "motion": "stretches Al–O antisymmetrically"}]}}, "ground_state": {"method": "r²SCAN", "program": "our DFT code", "energy_above_hull_meV_per_atom": 10, "magnetic_order_without_4f_moments": "none"}, "notes_on_the_results": {"notes": ["The second strongest line, at 514 cm⁻¹, is 100% as strong as the strongest, so a small error could make them change places. No line or strength counts as a value, since the structure is unstable.", "The Born charges, as means over directions and each element's atoms, are 2.63 for Ba, 3.92 for Er, 2.56 for Al, 4.95 for Zr and −2.39 for O. A line's dipole needn't follow from the mean Born charges, since their principal values run from 2.12 to 4.21 for Ba and from −3.72 to −1.49 for O.", "An imaginary frequency means that in r²SCAN the crystal would distort along that vibration. Moving the atoms along the vibration at 110i cm⁻¹ would lower the space group to Cmcm, or further, depending on how its components are combined."]}, "run_times": {"this_property": ["Our DFT code, r²SCAN DFPT Γ-point phonons, permittivity and Born charges with their ground state (46 atoms, 50 k-points, 72-point k-mesh for the field's response in a reduced basis): 36 min on 32 vCPUs (Intel Xeon)."]}}